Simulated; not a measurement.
{"formula": "NiIrSe4", "space_group": "C2/m", "property": "optical response and colour of a metal", "method": {"name": "r²SCAN+rVV10", "program": "dft", "known_error": "In our tests on 21 metals, its reflectance near 633 nm missed the measured one by 4 percentage points in the median, but by 19 to 28 in copper, TiN and AuAl₂, and in an earlier test by 38 in VN."}, "notes": ["The spectrum is that of independent particles, without local fields or spin–orbit coupling. The free electrons' damping isn't calculated, but taken as 0.1 eV. The transitions between bands are smeared by 0.1 eV, and their lifetimes, which would smooth peaks and dips, are left out.", "A reflectance is a flat surface's at normal incidence, and the colour is that of its mirror reflection in daylight. They and ε are means over polarisations. The film is free-standing and has that mean ε, and the sunlight is AM1.5G. The sphere is far smaller than the wavelength, and a value for a range is a mean over photon energy.", "Local fields would change ε most for light polarised perpendicular to its layers.", "The lowest plasmon is taken as the first energy at which ε₁ rises through zero with an ε₂ under 2, or under 5 if that zero is sharp. The strongest peak of energy loss can lie far higher. Over 8 eV ε₁ often grazes zero, so the plasmon can be many eV wide, and another zero could have counted. Its energy hasn't been tested against measurement."], "values": {"unscreened_plasma_energy_of_free_electrons_eV": 3.46, "least_unscreened_plasma_energy_over_polarisations_eV": 2.72, "polarisation_of_plasmon_and_onset": "in the direction in which the crystal conducts best", "lowest_plasmon_eV": 21.65, "interband_onset_eV": null, "reflectance_percent": {"450 nm": 43, "550 nm": 46, "633 nm": 53, "650 nm": 55}, "permittivity_at_633_nm": {"ε1": -2.5, "ε2": 15}, "interband_ε2": {"0.5 eV": 41, "0.75 eV": 38, "1 eV": 35, "1.25 eV": 25, "1.5 eV": 21, "2 eV": 14, "3 eV": 12, "5 eV": 5.0}, "plasmonic_quality_−ε1/ε2_at_633_nm": 0.17, "colour_CIELAB": {"L*": 74, "a*": 3, "b*": 5, "C*": 6}, "sunlight_absorbed_by_an_opaque_piece_percent": 46, "daylight_through_a_10_nm_film_percent": 34, "width_of_hyperbolic_range_eV": 0.0, "absorption_of_a_small_sphere_in_water_um2_per_um3": {"400 to 700 nm": 18, "700 to 1350 nm": 5.5}, "mean_interband_ε2_from_800_to_2500_nm": 32}, "structure": {"cell": {"a": 11.828, "b": 3.63, "c": 6.268, "beta": 121.74}, "sites": [["Ni", "2a", 0, 0, 0], ["Ir", "2d", 0, 0.5, 0.5], ["Se", "4i", 0.1265, 0, 0.7981], ["Se", "4i", 0.3785, 0, 0.7217]], "relaxed_in": "r²SCAN+rVV10", "starting_structure": "a calculated one from the Alexandria database"}, "ground_state": {"method": "r²SCAN+rVV10", "program": "dft", "energy_above_hull_meV_per_atom": 39, "magnetic_order": "none"}, "notes_on_the_results": {"notes": ["The free electrons' plasma energy is 3.46 eV (3.9 at 9° from c, 3.7 along b and 2.7 nearly perpendicular to the bc plane). The plasmon is given for light polarised in the direction in which the crystal conducts best. That polarisation's ε₁ first rises through zero at 2.59 eV, but with an ε₂ of 10 that is too damped to count as a plasmon. The lowest zero that is sharp, or has little loss, is the plasmon at 21.65 eV.", "For light polarised in the direction in which the crystal conducts best, the ε₂ of the transitions between bands is already over 1 at 0.3 eV, the lowest energy that is looked at, so no onset is given. A clear window, in which it stays under 1 just above the plasmon, is looked for only where the plasmon lies under 5 eV.", "At 633 nm, by axis, ε is −5.8 + 15i at 10° from c, −2.2 + 11i along b and 0.32 + 19i nearly perpendicular to the bc plane. Depending on the polarisation, the reflectance runs from 49 to 58%, a contrast of 9 points.", "The absorption of a small sphere of it in water has no strong, clear peak between 0.5 and 5 eV, but rises to 83 μm² per μm³ by 5 eV. The sphere's plasmon needs ε₁ near −3.5 and a small ε₂.", "From 2.06 eV to 4.36 eV, ε₁ is negative for one polarisation and positive for another, and that is the widest of several such stretches. But to count as hyperbolic it has to be larger in size than ε₂ in both, and no such range is 0.05 eV wide. Within that stretch it comes nearest at 2.31 eV, where ε is −3.6 + 12i at 12° from c and 3.5 + 12i along b."]}, "run_times": {"this_property": ["r²SCAN+rVV10 single point with independent-particle optics (6 atoms, 540 k-points, 270-point k-mesh for the optics, 94 bands, k·p interpolation between the k-points): 73 s on 4 vCPUs (Intel Xeon)."]}}